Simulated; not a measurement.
{"formula": "RbTlCl3", "space_group": "R-3", "property": "relaxed structure and formation energy", "method": {"name": "r²SCAN+rVV10", "program": "our DFT code"}, "notes": ["A learned potential took the relaxation's first steps, and DFT finished it. No distortion of lower symmetry was looked for, except any that an order of spins or orbitals brings, so the crystal may be unstable against one.", "The values with spin–orbit coupling rest on a further run, with no atom moved. All the others leave it out. In our tests on six compounds, our DFT code and VASP differed by 0.01 eV per atom on average in the coupling's effect on the formation energy.", "The hull is built from a list of measured and predicted phases of these elements, in the same method. Most of those were relaxed by a learned potential and then loosely by DFT, which in a few left the potential's cell as it was.", "Without spin–orbit coupling, which lowers free atoms of Tl, Pb, Bi and Po, the cohesive energy is too high.", "A label such as Tl1 counts that element's sites, in the structure's order.", "The formation energy is relative to bcc Rb, hcp Tl and Cl₂ molecules.", "The gap of a halide in r²SCAN+rVV10 is typically 25 to 35% too narrow, by our tests."], "values": {"formation_energy_eV_per_atom": -1.571, "energy_above_hull_meV_per_atom": 29, "cohesive_energy_eV_per_atom": 2.99, "band_gap_eV": 1.71, "gap_is_direct": false, "least_direct_gap_eV": 2.1, "density_g_per_cm3": 4.1, "volume_Å3_per_atom": 32.13, "magnetic_order": "none", "formation_energy_with_spin_orbit_eV_per_atom": -1.544, "band_gap_with_spin_orbit_eV": 1.69, "least_direct_gap_with_spin_orbit_eV": 2.09, "dimensions_of_bonding": 3, "is_polar": false, "nearest_neighbours_Å": {"Tl–Cl": 2.6, "Rb–Cl": 3.29}, "neighbours": {"Rb": "9 Cl (3 at 3.29, 3 at 3.50 and 3 at 4.08 Å) [3 more Cl at 4.70 Å]", "Tl1": "6 Cl at 2.60 Å [TlCl₆ octahedron]", "Tl2": "6 Cl at 3.04 Å [TlCl₆ octahedron, angles 81 to 99°]", "Cl": "2 Tl at 2.60 and 3.04 Å and 3 Rb (1 at 3.29, 1 at 3.50 and 1 at 4.08 Å)"}, "lowest_mixture_of_other_formulas": [{"formula": "Rb3TlCl6", "space_group": "P2_1/c", "share_of_atoms": 0.667, "formation_energy_eV_per_atom": -1.826, "structure_is_from": "the Materials Project"}, {"formula": "Tl2Cl3", "space_group": "Pnma", "share_of_atoms": 0.333, "formation_energy_eV_per_atom": -1.147, "structure_is_from": "the Materials Project"}], "energy_above_that_mixture_meV_per_atom": 29}, "structure": {"cell": {"a": 7.963, "c": 17.552}, "sites": [["Rb", "6c", 0, 0, 0.2425], ["Tl", "3a", 0, 0, 0], ["Tl", "3b", 0, 0, 0.5], ["Cl", "18f", 0.0409, 0.4313, 0.7512]], "relaxed_in": "r²SCAN+rVV10", "before_relaxation": {"source": "a calculated one from the Alexandria database", "space_group": "R-3", "cell": {"a": 8.055, "c": 18.586}, "sites": [["Rb", "6c", 0, 0, 0.2334], ["Tl", "3a", 0, 0, 0], ["Tl", "3b", 0, 0, 0.5], ["Cl", "18f", 0.0411, 0.4325, 0.749]]}}, "notes_on_the_results": {"notes": ["Through its 6 Cl, each Tl shares corners with 6 Tl (Tl–Cl–Tl 150°). That count leaves out Rb.", "Another structure of this formula, one from Alexandria in space group C2/c, lies 4 meV per atom below the crystal, which counts as a tie, and has nearly the same volume.", "No moments survive from a start with parallel spins.", "The band gap is indirect, from the zone-boundary point k = (0, 0.5, 1) to the zone-boundary point k = (0.5, 0, 0.5). The least direct gap lies at a point near k = (0.33, 0.33, 0.5). Here k is in the reciprocal axes of the conventional cell."], "on_the_method": {"known_error": "On compounds with a large volume per atom in our tests, it missed measured formation enthalpies by 0.06 eV per atom and volumes by 1.7% on average. Its competing phases and elements may have used any of our builds. Put on one zero, their energies agreed within 0.13 meV per atom in nine of ten, but about one magnetic run in fifty ended in another state."}}, "run_times": {"relaxation_and_ground_state": ["The learned potential PET-MAD, first guess at the structure, which DFT may not use (10 atoms): 12 s on 4 vCPUs (Intel Xeon).", "Our DFT code, r²SCAN+rVV10 single point, 2 runs (10 atoms, 3×3×3 k-mesh): 7 s and 11 s (spin-polarised) on 4 vCPUs (Intel Xeon).", "Our DFT code, r²SCAN+rVV10 relaxation (10 atoms, 3×3×3 k-mesh, 8 steps): 17 s on 4 vCPUs (Intel Xeon).", "Our DFT code, r²SCAN+rVV10 relaxation (10 atoms, 5×5×5 k-mesh, 2 steps): 11 s on 16 vCPUs (Intel Xeon).", "Our DFT code, r²SCAN+rVV10 single point with band energies, 2 runs (10 atoms, 3×3×3 k-mesh): 5 s (bands at 59 k-points) and 7 s (bands at 48 k-points) on 16 vCPUs.", "Our DFT code, r²SCAN+rVV10+SOC single point with band energies (10 atoms, 3×3×3 k-mesh, bands at 11 k-points): 7 s on 16 vCPUs (Intel Xeon).", "Together these used 11 vCPU-minutes."]}}